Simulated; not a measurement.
{"formula": "KLuW2O8", "space_group": "C2/c", "property": "the elastic constants, and the bulk, shear and Young's moduli, in a hybrid", "method": {"name": "small strains in a hybrid, starting from the crystal as relaxed in PBE0", "program": "dft", "run_in": "PBE0", "as_run": ["The DFT code strained the relaxed crystal in PBE0. Its stresses are corrected for a coarse k-mesh by runs of r²SCAN."], "by_quantity": ["elastic constant C₁₁, elastic constant C₁₂, elastic constant C₁₃, elastic constant C₃₃, elastic constant C₄₄, elastic constant C₆₆: PBE0; from a calculation that gave no moduli"], "in_general": "The crystal is strained slightly along each independent direction, in the hybrid that relaxed it and its own magnetic order. Each cell's atoms are relaxed on a coarse k-mesh, and r²SCAN's change of stress on a fine one corrects for that, except in a magnetic or correlated insulator, or where a strain nearly closes r²SCAN's gap. The moduli are Hill's means at 0 K. The DFT code relaxes the crystal and each strained cell's atoms, and gives the stresses. Our own scripts combine them and fit the constants."}, "notes": ["The DFT code strained the relaxed crystal in PBE0. Its stresses are corrected for a coarse k-mesh by runs of r²SCAN."], "values": {"bulk_modulus_in_GPa": null, "shear_modulus_in_GPa": null, "Young's_modulus_in_GPa": null}, "structure": {"cell": {"a": 10.705, "b": 10.285, "c": 7.499, "beta": 131.06}, "sites": [["K", "4e", 0, 0.2027, 0.25], ["Lu", "4e", 0, 0.7739, 0.25], ["W", "8f", 0.197, 0.4989, 0.2343], ["O", "8f", 0.0201, 0.391, 0.9649], ["O", "8f", 0.1306, 0.0875, 0.6924], ["O", "8f", 0.1911, 0.4256, 0.4433], ["O", "8f", 0.2169, 0.1543, 0.1205]], "relaxed_in": "PBE0", "starting_structure": "a measured one from the Crystallography Open Database"}, "notes_on_the_results": {"notes": ["Elastic constants in GPa (atoms relaxed under strains of about 1%, x along a and y in the plane of a and b): C₁₁ = 125, C₁₂ = 50.2, C₁₃ = 72.4, C₂₂ = 178, C₂₃ = 84.7, C₃₃ = 178, C₄₄ = 60.8, C₅₅ = 62.3, C₆₆ = 2.7, C₁₅ = −6.7, C₂₅ = 8.8, C₃₅ = 18.6, C₄₆ = −19.8.", "The crystal is mechanically unstable, and has no moduli: a strain in the proportions ε₄ = 0.3, ε₆ = 1 lowers its energy."], "on_the_method": {"caveats": ["The crystal is mechanically unstable, and has no moduli: a strain in the proportions ε₄ = 0.3, ε₆ = 1 lowers its energy."]}}, "run_times": {"this_calculation": ["r²SCAN relaxation in a fixed cell for the elastic constants, 9 runs (24 atoms, 60 k-points): from 17 s (7 steps) to 53 s (6 steps) on 16 vCPUs, summing to 4.0 min.", "PBE0 relaxation in a fixed cell for the elastic constants, 8 runs (24 atoms, 12 k-points, 4 steps): 28 to 74 s each on 16 vCPUs, summing to 5.6 min.", "r²SCAN single point for the elastic constants, 12 runs (24 atoms): from 5 s (12 k-points) to 14 s (60 k-points) on 4 vCPUs (AMD EPYC), summing to 1.8 min.", "r²SCAN single point for the elastic constants, 4 runs (24 atoms, 60 k-points): 6 to 8 s each on 16 vCPUs, summing to 28 s.", "Together these used 2.8 vCPU-hours."]}}